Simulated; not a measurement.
{"formula": "AgP3O8", "space_group": "C2/m", "property": "spin–orbit splittings at the band edges", "method": {"name": "r²SCAN with spin–orbit coupling", "program": "dft", "known_error": "In our tests on 11 semiconductors with no atom heavier than tellurium, r²SCAN's split-off energies were typically 5% under the measured ones (in Carrier and Wei, arXiv:cond-mat/0403409), while its gaps are usually too narrow, and its spin splittings have had only one test against measurement (Sakano et al., arXiv:1205.3005)."}, "notes": ["The bands, and so the gap, were made self-consistent with spin–orbit coupling, with no atom moved.", "The crystal has an inversion, which with time reversal keeps every level twofold, so no band's spins are split.", "Coordinates of k are in the reciprocal axes of the conventional cell.", "The remaining notes are on the crystal's structure and ground state.", "r²SCAN puts Cu's and Ag's filled d levels too high, so such a compound's gap is typically 0.8 to 1.5 eV too narrow, and can close."], "structure": {"cell": {"a": 7.595, "b": 4.857, "c": 7.734, "beta": 86.93}, "sites": [["Ag", "2a", 0, 0, 0], ["P", "2c", 0, 0, 0.5], ["P", "4i", 0.3412, 0, 0.689], ["O", "4i", 0.2129, 0, 0.5398], ["O", "4i", 0.2663, 0, 0.8689], ["O", "8j", 0.0369, 0.2436, 0.3437]], "relaxed_in": "r²SCAN", "starting_structure": "a calculated one from the Open Quantum Materials Database"}, "values": {"r²SCAN_gap_without_the_coupling_eV": 3.53, "r²SCAN_gap_with_the_coupling_eV": 3.47, "valence_top_at": "near k = (0, 0.33, 0.5)", "conduction_bottom_at": "Γ", "valence_spin_splitting_meV": 0, "valence_spin_splitting_coefficient_α_eV_Å": 0, "conduction_spin_splitting_meV": 0, "conduction_spin_splitting_coefficient_α_eV_Å": 0}, "ground_state": {"method": "r²SCAN", "program": "dft", "energy_above_hull_meV_per_atom": 42, "magnetic_order": "none"}, "notes_on_the_results": {"notes": ["Without the coupling, neither edge is a threefold level that lies clear of the other bands, so no split-off energy is given."]}, "run_times": {"this_property": ["r²SCAN+SOC single point with band energies (12 atoms, 64 k-points, with a search for the band edges over many further k-points): 14 s on 16 vCPUs (AMD EPYC)."]}}